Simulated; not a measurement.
{"film": "amorphous In–Ga–Zn oxide (In:Ga:Zn = 1:3:2)", "defect": "one added H", "method": "Plane-wave PAW DFT in VASP 6.6.1, with the potentials In_d, Ga_d_GW, Zn, O and H, at 450 eV, in a periodic amorphous cell of about 72 metal atoms, made self-consistent at the one k-point (¼, ¼, ¼). Each run begins with a rough one in PBEsol, which in a charged cell gives a BRMIX warning, as it starts from neutral atoms. Every run is a single point at a structure that r²SCAN relaxed in our DFT code, in a cell that a learned potential had quenched. A defect's structure is a minimum from a search about one site. It needn't be the lowest there, nor its charge the stable one. The cell has one defect for about 100 O, and a uniform background cancels any charge. Its O are matched to the perfect film's by the least movement, which also names any vacant site, and a distance from the defect is from the nearest of that site and its H. r²SCAN and LAK are meta-GGAs, and HSE06 is a screened hybrid. A quadrupole coupling, as NMR sees it, is C_Q = eQV_zz/h, where V_zz is the largest principal value in size of the electric field gradient at the nucleus, with the atoms at rest and no spin. η is that tensor's asymmetry, from 0 to 1, and near 1 the sign of C_Q means little. Q is 2.85783 for ²H, −25.58 for ¹⁷O, 772 for ¹¹⁵In, 107 for ⁷¹Ga and 122 for ⁶⁷Zn, in mb (Pyykkö, Mol. Phys. 116, 1328, 2018), the last good to 8%. The cores are frozen, so their polarisation is left out. The atoms described are any H, any hydroxyl's O, the nearest metal to any H on metal and, where electrons are trapped, the nearby metal or pair of metals whose spheres gain most s electrons in r²SCAN. Beside an H, those must also match the metals that hold the electrons in our DFT code. If that leaves no O or no metal, the most changed one is added, which is that within 4 Å whose 1s level the defect moves most, up or down. In, Ga and Zn count as bonded to O within 2.65, 2.35 and 2.5 Å, and to H within 2.45, 2.2 and 2.25, and H to O within 1.3.", "film's_making": "The film is modelled by 8 cubic, periodic and stoichiometric cells of 168 atoms, with no surface and no hydrogen of their own. A learned potential cooled each from a melt, at 10 K/ps from 1,900 to 700 K, at no pressure. r²SCAN relaxed the cells to zero pressure, though a cube keeps a shear stress of about 1 GPa, and aged them: it put a vacancy (neutral, and +2) or a proton at each O, or a hydride beside each metal atom, relaxed, undid that and relaxed again, and kept any form that was over 0.04 eV lower with no O–O or metal–metal bond. A wider search can still find lower ones. A sputtered or ALD film isn't made so, and its structure may differ.", "known_errors": "Against PySCF's r²SCAN with all electrons in 11 small molecules, the gradients at In, Ga and Zn were on average 10 to 12% too small with the usual potentials, and 2 to 4% with semicore ones, which free the next s and p shells. With either they were about 4% too small at O, and 3% too large at H. In four cells of amorphous InGaZnO₄, semicore potentials raised In's by 10%, Ga's by 9% and Zn's by 4%. No value here is corrected for that. In five defects' cells with the usual potentials, a cutoff of 600 eV or four k-points moved an element's in r²SCAN by under 1% on average. No larger cell was tried, and no second code has repeated a film.", "lab_check": "Against seven measured couplings of Zn, Ga and O in crystalline oxides and hydroxides, r²SCAN's median miss was 20%, which misses our bar of 15%, LAK's 20% and HSE06's 18%. r²SCAN's were 20 to 26% too small at three Ga, 43% at the one Zn, and up to 17% too large at three O. With semicore potentials, which we tried afterwards, its median miss was 18%. We found none at In or H, or in a film.", "series": "Quadrupole couplings: added H atoms in amorphous In–Ga–Zn oxide (In:Ga:Zn = 1:3:2)", "cell": {"name": "cell 4, site 126", "atoms_with_no_defect": "In12 Ga36 Zn24 O96", "side_Å": 12.92, "film's_density_g/cm³": 5.48}, "charge": "+1", "hydrogen_is": "a hydroxyl", "atoms_within_4_Å_of_the_defect_or_described_below,_by_their_numbers_in_this_cell,_xyz_in_Å": "H 168: 0.00 0.00 0.00; O 76: -0.57 -0.73 0.37; O 126: 0.64 1.34 -0.63; Zn 64: -1.76 0.48 1.30; Zn 67: 2.17 0.78 0.48; Ga 37: -0.04 0.75 -2.25; Zn 51: -0.82 -2.12 -1.01; Zn 63: 0.91 -1.97 1.33; O 139: 1.79 -0.36 2.00; O 98: 0.95 -0.75 -2.57; O 150: -1.76 0.03 -2.41; O 99: 0.92 -2.87 -0.39; O 84: -0.88 0.70 3.12; O 140: 3.29 -0.39 -0.57; O 109: -3.48 -0.18 0.55; O 134: 0.46 3.17 1.54; Ga 44: 0.94 0.34 3.45; In 10: 0.81 3.52 -0.50; Zn 48: -3.38 0.34 -1.34; O 163: -2.39 2.31 1.52; Ga 12: 2.75 -0.78 -2.32; O 75: -2.60 -2.86 -0.29; O 132: -2.17 -2.01 2.56; O 128: -0.32 2.27 -3.18; Ga 18: -3.29 -1.92 1.11", "about_this_form": ["A wider search in r²SCAN has since found a lower form at this site and charge."], "nuclei": [{"nucleus": "²H of atom 168", "is": "a hydroxyl's H", "neighbours_(and_how_many_O_each_metal_has)": "nearest O at 0.998 and 1.61 Å; its O has Zn at 1.94 Å (4 O), Zn at 1.98 Å (4 O), Zn at 2.16 Å (4 O)", "C_Q_MHz": {"r²SCAN": 0.194, "LAK": 0.191, "HSE06": 0.195}, "η": {"r²SCAN": 0.02, "LAK": 0.03, "HSE06": 0.02}}, {"nucleus": "¹⁷O of atom 76", "is": "a hydroxyl's O", "neighbours_(and_how_many_O_each_metal_has)": "Zn at 1.94 Å (4 O), Zn at 1.98 Å (4 O), Zn at 2.16 Å (4 O); H at 0.998 Å", "from_the_defect_Å": 1.0, "in_the_perfect_film": "Zn at 1.89 Å (4 O), Zn at 1.92 Å (4 O), Zn at 2.03 Å (4 O), Ga at 2.07 Å (5 O)", "moved_from_there_Å": 0.6, "in_the_perfect_film_in_r²SCAN": {"C_Q_MHz": -2.03, "η": 0.69}, "C_Q_MHz": {"r²SCAN": -3.8, "LAK": -4.13, "HSE06": -3.86}, "η": {"r²SCAN": 0.94, "LAK": 0.82, "HSE06": 0.94}}, {"nucleus": "⁷¹Ga of atom 18", "is": "the most changed metal within 4 Å", "neighbours": "O at 1.83, 1.83, 1.83 and 1.89 Å; nearest metal Zn at 2.82 Å", "from_the_defect_Å": 3.97, "in_the_perfect_film": "O at 1.82, 1.84, 1.85, 2.07 and 2.21 Å; nearest metal Zn at 2.93 Å", "moved_from_there_Å": 0.45, "in_the_perfect_film_in_r²SCAN": {"C_Q_MHz": 25.9, "η": 0.43}, "C_Q_MHz": {"r²SCAN": 10.3, "LAK": 10.3, "HSE06": 10.7}, "η": {"r²SCAN": 0.39, "LAK": 0.39, "HSE06": 0.37}}], "other_atoms_within_4_Å": {"columns": "the atom (and its neighbours), its distance from the defect in Å, C_Q in MHz in the perfect film in r²SCAN, the same here in r²SCAN, LAK and HSE06, and η here in r²SCAN", "rows": ["O 126 (InGaZn, was InGaZn2) 1.61 -2.62 3.95 3.64 4.14 0.92", "Zn 64 (4 O) 2.24 -32.3 36.1 36.7 36.3 0.30", "Zn 67 (4 O) 2.35 10.9 -6.7 -6.8 -7.0 0.76", "Ga 37 (4 O) 2.38 16.2 21.9 21.8 22.5 0.48", "Zn 51 (4 O) 2.49 34.5 26.0 26.5 26.4 0.68", "Zn 63 (4 O) 2.55 18.0 34.2 34.8 34.4 0.36", "O 139 (GaZn2) 2.71 4.00 4.21 3.96 4.33 0.56", "O 98 (Ga2Zn) 2.84 4.69 4.50 4.18 4.67 0.42", "O 150 (Ga2Zn) 2.99 3.69 3.87 3.69 4.00 0.46", "O 99 (GaZn2) 3.04 5.22 5.56 5.18 5.70 0.64", "O 84 (InGaZn2) 3.32 2.57 -3.21 -3.04 -3.37 0.67", "O 140 (Ga2Zn) 3.36 4.76 4.47 4.19 4.64 0.67", "O 109 (GaZn3, was GaZn2) 3.53 -2.80 2.90 2.81 2.96 0.63", "O 134 (InGaZn) 3.56 5.01 5.11 4.77 5.33 0.21", "Ga 44 (4 O) 3.59 13.8 -13.3 -13.3 -13.9 0.82", "In 10 (5 O) 3.65 -154 -163 -162 -171 0.46", "Zn 48 (4 O) 3.65 23.4 21.2 21.5 21.4 0.30", "O 163 (GaZn3) 3.66 2.70 -3.13 -2.99 -3.26 0.44", "Ga 12 (4 O) 3.69 13.5 16.1 16.0 16.7 0.34", "O 75 (Ga2Zn) 3.87 3.49 4.00 3.70 4.18 0.10", "O 132 (InGa2) 3.91 5.37 5.17 4.85 5.37 0.55", "O 128 (InGa2) 3.92 5.37 5.23 4.92 5.42 0.52"]}, "run_times": ["r²SCAN ground state, with core levels and field gradients, in VASP, 2 runs (168 to 169 atoms): 733 to 820 s each on 16 vCPUs (Intel Xeon).", "LAK ground state, with core levels and field gradients, in VASP (169 atoms): 647 s on 16 vCPUs (Intel Xeon).", "HSE06 ground state, with core levels and field gradients, in VASP (169 atoms): 3,239 s on 16 vCPUs (Intel Xeon)."]}